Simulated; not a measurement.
{"formula": "Hg3ReF6", "space_group": "C2/m", "property": "band gap", "method": {"name": "HSE06, without phonons or spin–orbit coupling", "program": "dft", "known_error": "In our tests HSE06 left no gap in two magnets that are measured to have one of about 1 eV or more."}, "notes": ["The calculation keeps the crystal's symmetry, so it could miss a gap that needs orbitals or charges to order, or atoms to pair.", "Spin–orbit coupling, which is left out, can open a gap in a partly filled 4d or 5d shell.", "The remaining notes are on the crystal's structure and ground state.", "Without a U, r²SCAN+rVV10 can turn an insulating oxide or halide with moments into a metal.", "The magnetic orders were compared without spin–orbit coupling, which is strong on Re, and can change which is lowest.", "r²SCAN+rVV10 can give a metal moments that are too large, or that the real one lacks, and can choose the wrong order."], "caution": "The crystal's structure or ground state is in some doubt; see the notes after the results.", "values": {"band_gap_eV": 0.0}, "structure": {"cell": {"a": 5.044, "b": 8.775, "c": 7.543, "beta": 102.28}, "sites": [["Hg", "2a", 0, 0, 0], ["Hg", "4g", 0, 0.3319, 0], ["Re", "2d", 0, 0.5, 0.5], ["F", "4i", 0.2604, 0, 0.6679], ["F", "8j", 0.2007, 0.3502, 0.6487]], "relaxed_in": "r²SCAN+rVV10", "starting_structure": "a calculated one, made by putting other elements into a structure from the Materials Project or the Crystallography Open Database and relaxing it with the learned potential PET-OMat"}, "ground_state": {"method": "r²SCAN+rVV10", "program": "dft", "energy_above_hull_meV_per_atom": 0, "band_gap_eV": 0.0, "band_gap_with_spin_orbit_eV": 0.0, "magnetic_order": "ferromagnetic", "kind_of_order_is_decided_in_this_method": false}, "notes_on_the_results": {"notes": ["Neither spin has a gap at the Fermi level in HSE06.", "The remaining notes are on the crystal's structure and ground state.", "The crystal's relaxation began in space group P-31m with 10 atoms in the primitive cell, and didn't keep that symmetry.", "The magnetic order is undecided, since the lowest states are too close to rank with confidence."]}, "run_times": {"this_property": ["HSE06 single point with band energies (10 atoms, 96 k-points, bands at 6 k-points, spin-polarised): 63 s on 16 vCPUs (Intel Xeon).", "PBEsol+U single point, 6 runs (10 atoms, 18 k-points, spin-polarised): 6 to 8 s each on 4 vCPUs (Intel Xeon), summing to 44 s.", "PBEsol+U search for the lowest filling of the orbitals (10 atoms, 18 k-points, spin-polarised, light settings): 76 s on 4 vCPUs (Intel Xeon).", "HSE06 single point (10 atoms, 96 k-points, spin-polarised): 1.8 min on 16 vCPUs (Intel Xeon).", "Together these used 53 vCPU-minutes."]}}